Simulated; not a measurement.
{"formula": "Pd2Cu2Au5", "space_group": "P-1", "property": "Mössbauer parameters", "of": {"nucleus": "197Au"}, "method": {"name": "r²SCAN", "program": "dft", "known_error": "Those of linear gold(I) were 11 to 38% too small, and those of square-planar gold(III) up to 1.9 mm/s off, most of all where the measured one is near zero."}, "notes": ["Spin–orbit coupling is left out, which can move the gradients at and beside Au. In our tests it moved some heavy elements' by next to nothing, and Bi's in Bi₂Se₃ by over half."], "values": {"sites": {"Au1": {"isomer_shift_mm_per_s": null, "quadrupole_splitting_mm_per_s": -1.25, "Vzz_1e21_V_per_m2": -11.5, "asymmetry": 0.38, "Vzz_axis": "at 31° to its shortest bond (to Pd)"}, "Au2": {"isomer_shift_mm_per_s": null, "quadrupole_splitting_mm_per_s": 0.66, "Vzz_1e21_V_per_m2": 6.14, "asymmetry": 0.26, "Vzz_axis": "at 41° to its shortest bond (to Cu)"}, "Au3": {"isomer_shift_mm_per_s": null, "quadrupole_splitting_mm_per_s": 0.71, "Vzz_1e21_V_per_m2": 6.61, "asymmetry": 0.29, "Vzz_axis": "at 30° to its shortest bond (to Cu)"}}}, "structure": {"cell": {"a": 4.896, "b": 4.898, "c": 7.351, "alpha": 89.56, "beta": 70.61, "gamma": 60.06}, "sites": [["Pd", "2i", 0.1204, 0.7688, 0.3255], ["Cu", "2i", 0.3382, 0.3387, 0.9998], ["Au", "1a", 0, 0, 0], ["Au", "2i", 0.2158, 0.554, 0.6767], ["Au", "2i", 0.4423, 0.1062, 0.3228]], "relaxed_in": "r²SCAN", "starting_structure": "a calculated one from the Alexandria database"}, "ground_state": {"method": "r²SCAN", "program": "dft", "energy_above_hull_meV_per_atom": 23, "magnetic_order": "none"}, "notes_on_the_results": {"notes": ["The parameters are for atoms at rest. Velocities are for the γ ray of 77.3 keV. The splitting has the sign of eQVzz, for the ground level's tabulated quadrupole moment Q of +547 mb (Stone, IAEA, INDC(NDS)-0833, 2021). A site's number counts its element's sites in the structure's order.", "At Au1 the isomer shift comes out as +0.85 mm/s.", "At Au2 the isomer shift comes out as +0.46 mm/s.", "At Au3 the isomer shift comes out as +0.48 mm/s.", "By Löwdin's projections in the DFT code, Au1's d orbitals hold 9.76 electrons, and dxy + dx²−y² − (dxz + dyz)/2 − dz² is +0.02, with z along the axis of Vzz; Au2's d orbitals hold 9.75 electrons, and dxy + dx²−y² − (dxz + dyz)/2 − dz² is −0.01, with z along the axis of Vzz; Au3's d orbitals hold 9.75 electrons, and dxy + dx²−y² − (dxz + dyz)/2 − dz² is −0.01, with z along the axis of Vzz. These counts move charge from anions to cations, so they compare only between sites with like neighbours, and to about 0.03 electron. A positive imbalance makes Vzz more positive, but uneven p orbitals, which aren't counted, often outweigh it.", "The isomer shift is against a source in Pt, from the density at the nucleus by a straight line that is fitted to the measured shifts of 12 sites. It misses those by nearly a fifth of their range, so the shift isn't given as a value."]}, "run_times": {"this_property": ["r²SCAN single point with electric field gradients (9 atoms, 3,060 k-points): 95 s on 16 vCPUs (Intel Xeon).", "r²SCAN single point with electric field gradients on a coarser k-mesh as a check (9 atoms, 1,456 k-points): 44 s on 16 vCPUs (Intel Xeon).", "r²SCAN single point (9 atoms, 600 k-points): 28 s on 16 vCPUs (AMD EPYC).", "Together these used 45 vCPU-minutes."]}}